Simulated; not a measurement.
{"formula": "C16H18Cu4I4N6", "space_group": "P-1", "property": "band gap", "method": {"name": "HSE06, without phonons or spin–orbit coupling, but for the values that name the coupling", "program": "dft", "known_error": "In our tests on 80 compounds of Cu or Ag, HSE06 missed the measured gap by 0.35 eV on average, and was usually too narrow."}, "notes": ["The change that spin–orbit coupling makes to the gap is from HSE06 made self-consistent with it.", "Coordinates of k are in the reciprocal axes of the conventional cell.", "The remaining notes are on the crystal's structure and ground state.", "r²SCAN binds monovalent Cu in halides too weakly against divalent Cu and the metal, by 0.3 to 0.5 eV for each Cu atom in our tests against measurement. So it makes the real CuCl, CuBr and CuI unstable, and halides with less Cu too stable."], "values": {"band_gap_eV": 1.85, "gap_type": "indirect, but nearly direct", "valence_top_at": "zone-boundary point k = (0.5, 0.5, −0.5)", "conduction_bottom_at": "zone-boundary point k = (0.5, 0, 0)", "least_direct_gap_eV": 1.88, "least_direct_gap_at": "zone-boundary point k = (0.5, 0.5, −0.5)", "band_gap_with_spin_orbit_eV": 1.74, "gap_type_with_spin_orbit": "indirect", "least_direct_gap_with_spin_orbit_eV": 1.78}, "structure": {"cell": {"a": 7.651, "b": 7.549, "c": 11.117, "alpha": 104.32, "beta": 104.78, "gamma": 96.83}, "sites": [["Cu", "2i", 0.0096, 0.4228, 0.0908], ["Cu", "2i", 0.1345, 0.7925, 0.209], ["C", "2i", 0.1565, 0.1192, 0.4471], ["C", "2i", 0.1765, 0.2811, 0.5537], ["C", "2i", 0.2189, 0.7431, 0.7435], ["C", "2i", 0.2787, 0.8704, 0.6678], ["C", "2i", 0.2931, 0.8353, 0.8856], ["C", "2i", 0.4353, 0.9891, 0.1473], ["C", "2i", 0.464, 0.9605, 0.9334], ["C", "2i", 0.4877, 0.9317, 0.7088], ["N", "2i", 0.1405, 0.9913, 0.36], ["N", "2i", 0.2017, 0.7955, 0.9649], ["N", "2i", 0.2742, 0.8722, 0.0969], ["H", "2i", 0.0693, 0.7004, 0.7168], ["H", "2i", 0.1644, 0.4011, 0.5157], ["H", "2i", 0.0717, 0.2619, 0.6027], ["H", "2i", 0.2158, 0.9933, 0.6853], ["H", "2i", 0.2305, 0.7985, 0.5638], ["H", "2i", 0.275, 0.6153, 0.7239], ["H", "2i", 0.3133, 0.3078, 0.6236], ["H", "2i", 0.4488, 0.1882, 0.3216], ["H", "2i", 0.4715, 0.9655, 0.338], ["I", "2i", 0.2128, 0.3296, 0.9268], ["I", "2i", 0.2804, 0.5415, 0.3122]], "relaxed_in": "r²SCAN+rVV10", "starting_structure": "a measured one from the Crystallography Open Database"}, "ground_state": {"method": "r²SCAN+rVV10", "program": "dft", "energy_above_hull_meV_per_atom": 229, "band_gap_eV": 1.0, "band_gap_with_spin_orbit_eV": 0.95, "magnetic_order": "none"}, "run_times": {"this_property": ["HSE06 single point with band energies (48 atoms, 24 k-points, bands at 5 k-points): 50 s on 32 vCPUs (AMD EPYC).", "HSE06 single point with band energies (48 atoms, 8 k-points, bands at 1 k-point): 24 s on 16 vCPUs (AMD EPYC).", "HSE06+SOC single point with band energies (48 atoms, 8 k-points, bands at 1 k-point): 1.8 min on 32 vCPUs (AMD EPYC).", "Together these used 89 vCPU-minutes."]}}